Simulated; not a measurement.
{"formula": "Ba2Au7Bi", "space_group": "P-4m2", "property": "optical response and colour of a metal", "method": {"name": "r²SCAN", "program": "dft", "known_error": "In our tests on 21 metals, its reflectance near 633 nm missed the measured one by 4 percentage points in the median, but by 19 to 28 in copper, TiN and AuAl₂, and in an earlier test by 38 in VN."}, "notes": ["The spectrum is that of independent particles, without local fields or spin–orbit coupling. The free electrons' damping isn't calculated, but taken as 0.1 eV. The transitions between bands are smeared by 0.1 eV, and their lifetimes, which would smooth peaks and dips, are left out.", "A reflectance is a flat surface's at normal incidence, and the colour is that of its mirror reflection in daylight. They and ε are means over polarisations. The film is free-standing and has that mean ε, and the sunlight is AM1.5G. The sphere is far smaller than the wavelength, and a value for a range is a mean over photon energy.", "r²SCAN puts the filled d bands of Au too high, so any transitions from them begin too low, in a true metal by some tenths of an eV.", "The lowest plasmon is taken as the first energy at which ε₁ rises through zero with an ε₂ under 2, or under 5 if that zero is sharp."], "structure": {"cell": {"a": 4.533, "c": 12.292}, "sites": [["Ba", "2g", 0, 0.5, 0.234], ["Au", "1a", 0, 0, 0], ["Au", "1b", 0.5, 0.5, 0], ["Au", "1c", 0.5, 0.5, 0.5], ["Au", "2g", 0, 0.5, 0.6496], ["Au", "2g", 0, 0.5, 0.8664], ["Bi", "1d", 0, 0, 0.5]], "relaxed_in": "r²SCAN", "starting_structure": "a calculated one from the Alexandria database"}, "values": {"unscreened_plasma_energy_of_free_electrons_eV": 3.83, "least_unscreened_plasma_energy_over_polarisations_eV": 2.33, "polarisation_of_plasmon_and_onset": "across c", "lowest_plasmon_eV": null, "interband_onset_eV": null, "reflectance_percent": {"450 nm": 44, "550 nm": 51, "633 nm": 57, "650 nm": 59}, "permittivity_at_633_nm": {"ε1": -6.6, "ε2": 14}, "interband_ε2": {"0.5 eV": 46, "0.75 eV": 59, "1 eV": 31, "1.25 eV": 19, "1.5 eV": 19, "2 eV": 13, "3 eV": 8.1, "5 eV": 6.2}, "plasmonic_quality_−ε1/ε2_at_633_nm": 0.47, "colour_CIELAB": {"L*": 77, "a*": 0, "b*": 8, "C*": 8}, "sunlight_absorbed_by_an_opaque_piece_percent": 41, "daylight_through_a_10_nm_film_percent": 35, "width_of_hyperbolic_range_eV": 0.0, "absorption_of_a_small_sphere_in_water_um2_per_um3": {"400 to 700 nm": 26, "700 to 1350 nm": 6.2}, "mean_interband_ε2_from_800_to_2500_nm": 35}, "ground_state": {"method": "r²SCAN", "program": "dft", "energy_above_hull_meV_per_atom": 61, "magnetic_order": "none"}, "notes_on_the_results": {"notes": ["The free electrons' plasma energy is 3.83 eV (4.4 across c and 2.3 along c). The plasmon is given for light polarised across c, where the crystal conducts best. That polarisation's ε₁ first rises through zero at 2.82 eV, but with an ε₂ of 8.8 that is too damped to count as a plasmon. That polarisation has no plasmon up to 21 eV.", "Up to 8 eV, the mean ε₂ of the transitions between bands has a local peak of 58 at 0.7 eV. For light polarised across c, the ε₂ of the transitions between bands is already over 1 at 0.3 eV, the lowest energy that is looked at, so no onset is given.", "At 633 nm, by axis, ε is −4.0 + 10i across c and −12 + 22i along c. Depending on the polarisation, it reflects 53% across c and 67% along c, a contrast of 14 points.", "The absorption of a small sphere of it in water has no strong, clear peak between 0.5 and 5 eV, but rises to 68 μm² per μm³ by 5 eV. The sphere's plasmon needs ε₁ near −3.5 and a small ε₂.", "From 3.19 eV to 4.58 eV, ε₁ is negative for one polarisation and positive for another, and that is the widest of several such stretches. But to count as hyperbolic it has to be larger in size than ε₂ in both, and no such range is 0.05 eV wide. Within that stretch it comes nearest at 3.68 eV, where ε is −2.1 + 7.3i across c and 2.4 + 6.8i along c."]}, "run_times": {"this_property": ["r²SCAN single point with independent-particle optics (10 atoms, 256 k-points, 128-point k-mesh for the optics, 167 bands, k·p interpolation between the k-points): 2.0 min on 4 vCPUs (AMD EPYC)."]}}